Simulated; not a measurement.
{"formula": "Ca2Bi2O5", "space_group": "P2_1/c", "property": "point defect", "of": {"defect": "O vacancy", "site": ["O", "4e", 0.3104, 0.6779, 0.9396]}, "method": {"name": "DD-RSH-CAM supercell at one k-point, with the atoms held where r²SCAN left them after a search in PBEsol, and corrected for its size", "program": "VASP 6.6.1, with our DFT code for the band gap and the permittivities, and pydefect 0.10.1 for the correction", "known_error": "Seven anion vacancies' levels were 0.2 eV from measured ones on average."}, "notes": ["VASP then ran DD-RSH-CAM on four of the defect's structures and on the perfect cell, with the atoms held. Those are the states that were stable in r²SCAN or might become so, and the hybrid hasn't tested any other charge. The valence-band top is the perfect cell's highest level, moved by r²SCAN's step from its k-point to the true top, and the gap of 3.5 eV is DD-RSH-CAM's by our DFT code. These values leave out spin–orbit coupling, which narrows the ground state's gap by 0.15 eV. DD-RSH-CAM's share of exact exchange falls from 100% at short range to 20% at long range, which is the inverse of the crystal's electronic permittivity, and is half way between at 0.4 Å.", "In our tests on nine oxides of Zn, Cd or main-group metals, DD-RSH-CAM's gap was always wider than the measured one, by 0.7 eV on average. So this gap may be too wide, and levels may lie nearer one edge or both than is given.", "The remaining notes are on the crystal's structure and ground state.", "With spin–orbit coupling a gap in r²SCAN is usually too narrow, so it needn't be nearer the real one than the gap without."], "caution": "Some of these results are doubtful; see the notes after them.", "values": {"host_band_gap_eV": 3.55, "stable_charges": [2, 0], "further_charges_may_be_stable": true, "transition_levels": [{"charges": "+2/0", "above_valence_band_eV": 2.51, "below_conduction_band_eV": 1.03}]}, "structure": {"cell": {"a": 7.034, "b": 6.665, "c": 6.243, "beta": 104.15}, "sites": [["Ca", "4e", 0.3892, 0.0811, 0.2093], ["Bi", "4e", 0.1235, 0.6187, 0.2297], ["O", "2a", 0, 0, 0], ["O", "4e", 0.3104, 0.6779, 0.9396], ["O", "4e", 0.3339, 0.1041, 0.8197]], "relaxed_in": "r²SCAN", "starting_structure": "a guess, made by putting other elements into another crystal's structure, and relaxing or resizing it with learned potentials"}, "ground_state": {"method": "r²SCAN", "program": "our DFT code", "energy_above_hull_meV_per_atom": 51, "magnetic_order": "none"}, "notes_on_the_results": {"notes": ["By its imaginary polar vibration the perfect crystal would distort at 0 K, and these numbers are for the undistorted form.", "Charges from +2 to 0 were calculated, in a supercell of 72 atoms whose images lie 10.6 Å apart. There, at one mean-value k-point, away from Γ, VASP relaxed nine defect structures with PBEsol, and then, with r²SCAN, the best at each charge that the defect held. A relaxation stops, often at its first step in the second functional, once it is predicted to gain under 4 meV more in the first or 8 meV in the second, and that gain is counted. One that runs out of steps may have up to 50 meV left. The size correction (after Kumagai and Oba) uses a static permittivity taken as 28 to over 200 by axis. In our DFT code's perturbation theory with r²SCAN a polar vibration is imaginary, at 42i cm⁻¹, so the crystal has no static permittivity of its own, and that vibration is taken as real and very soft. Of three sites it is on the one that is lowest at a charge of +2, by 0.04 and 0.94 eV in PBEsol. Its other charges were started only there, and on another site its levels may differ.", "As the Fermi level rises through the gap, the defect's charge goes from +2 to 0. (+2/0) lies 2.51 eV above the valence-band top and 1.03 eV below the conduction-band bottom. It takes more than one electron at once (negative U), and there the charge +1 lies 0.29 eV higher. No negative state was found to be stable in the gap.", "Counting from the valence-band top, the study from r²SCAN's energies, in HSE06's gap of 2.9 eV, has (+2/0) at 1.89 eV. That puts (+2/0) 1.00 eV below HSE06's conduction-band bottom.", "At a charge of +2, one O atom nearby moves 3.2 Å, into the empty site (so that the vacancy is then on that atom's site), and then has 2 Bi at 2.12 to 2.51 Å and 2 Ca at 2.36 to 2.78 Å. At a charge of 0, its 2 nearest Bi (at first 2.11 to 2.52 Å away) move about 0.05 Å inwards, and its nearest Ca (at first 2.40 Å away) moves about 0.25 Å outwards.", "At a charge of 0, DD-RSH-CAM leaves a force of 0.9 eV/Å, net of any in the perfect cell, on an atom, so that state might gain up to some tenths of an eV by relaxing.", "No run was made at a negative charge, since the search stops where PBEsol shows no level of the defect's own for more electrons, so such a state isn't ruled out.", "At a charge of +2 the vacancy has moved from the site that is named to a neighbouring one, which may be of another kind. Only the nearest neighbours are listed, so longer bonds may be left out.", "The remaining notes are on the crystal's structure and ground state.", "Another structure of this formula, one from the Materials Project in space group P-1, lies 44 meV per atom below the crystal.", "Without spin–orbit coupling, a wide gap in r²SCAN of an oxide of Bi is typically within about 10% of the measured edge of absorption."]}, "run_times": {"this_property": ["Our DFT code, r²SCAN DFPT permittivity and Born charges with their ground state (18 atoms, 60 k-points, further k-points of its own for the field's response): 48 s on 16 vCPUs (AMD EPYC).", "Our DFT code, RPA@r²SCAN dielectric matrix at one q-point with its ground state (18 atoms, 2 k-points, 1,184 empty bands, 150 eV screening cutoff): 26 s on 16 vCPUs (AMD EPYC).", "Our DFT code, DD-RSH-CAM single point (18 atoms, 36 k-points): 85 s on 16 vCPUs (AMD EPYC).", "Our DFT code, r²SCAN single point (18 atoms, 36 k-points): 10 s on 4 vCPUs (Intel Xeon).", "Our DFT code, HSE06 single point (18 atoms, 36 k-points): 81 s on 16 vCPUs (AMD EPYC).", "Our DFT code, r²SCAN single point with band energies (18 atoms, 80 k-points, bands at 4 k-points): 19 s on 4 vCPUs (Intel Xeon).", "Our DFT code, r²SCAN DFPT Γ-point phonons, permittivity and Born charges with their ground state (18 atoms, 60 k-points, further k-points of its own for the field's response): 74 s on 16 vCPUs (AMD EPYC).", "pydefect, finite-size charge corrections, 18 runs: 2 to 7 s each on 4 vCPUs, summing to 65 s.", "Its runs, timed or not, include those on the perfect crystal, and the semilocal search for the defect's structures."]}}